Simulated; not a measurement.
{"formula": "Mg5In12Sn2", "space_group": "C2/m", "property": "orbital make-up of the electronic states", "method": {"name": "r²SCAN, with Löwdin's projections of the states", "program": "our DFT code", "known_error": "In our tests on 61 crystals, our DFT code and VASP agreed within 0.05 eV on a centre and 1 point on a share nine times in ten, but another choice of orbitals often changes a share by 10 to 60% of itself, and typically moves a centre by 0.1 eV, or by 0.3 for an early metal's d and 0.7 for a metal's p."}, "notes": ["Our DFT code projects the states on free atoms' orbitals, made orthogonal by Löwdin's method, and our own script averages over energy, so counts and shares are approximate.", "A shell's centre is the mean energy of the middle 80% of its filled states, over all its element's atoms, and its marks are the means around their 10% and 90% points. Its count includes its share of the bonds, so a formally empty shell has one too.", "Energies are from the Fermi level, and states are counted down to −17 eV. A shell may have gaps between its marks, so its centre is a mean and needn't be a level. Weight in a distant band can pull a mark far out, and the centre too.", "Densities of states are of both spins, and are converged to about 5%, except beside narrow peaks and in dips. Those at the Fermi level are averaged over about 0.1 eV, so beside a steep edge they take in its tail.", "The rest of the states lies in shells that aren't named, such as most elements' outer s, or in no orbital, as between the atoms. Most metals' empty p shells aren't projected on, so their neighbours' counts and shares take in part of that weight.", "These states are calculated without spin–orbit coupling, which would split In 5p and Sn 5p."], "values": {"filled_shells": {"In 5s": {"electrons_per_atom": 1.3, "centre_eV": -4.97, "lower_mark_eV": -8.6, "upper_mark_eV": -1.1}, "In 5p": {"electrons_per_atom": 2.2, "centre_eV": -3.36, "lower_mark_eV": -7.7, "upper_mark_eV": -0.6}, "Sn 5s": {"electrons_per_atom": 1.6, "centre_eV": -6.7, "lower_mark_eV": -9.5, "upper_mark_eV": -1.8}, "Sn 5p": {"electrons_per_atom": 2.5, "centre_eV": -3.03, "lower_mark_eV": -7.0, "upper_mark_eV": -0.6}}, "states_at_the_fermi_level_per_eV_per_atom": 0.4, "mean_states_per_eV_per_atom_in_ranges_from_the_fermi_level": {"−1.5 to 0 eV": 0.41, "−0.3 to 0 eV": 0.39, "0 to 0.3 eV": 0.41, "0 to 1.5 eV": 0.44}, "shares_at_the_fermi_level_percent": {"In 5p": 53, "In 5s": 20, "Sn 5p": 11, "Sn 5s": 2, "the rest": 13}, "states_at_the_fermi_level_per_eV_per_atom_of_its_element": {"In 5s": 0.13, "In 5p": 0.34, "Sn 5s": 0.079, "Sn 5p": 0.44}}, "structure": {"cell": {"a": 14.254, "b": 9.263, "c": 7.26, "beta": 89.56}, "sites": [["Mg", "2a", 0, 0, 0], ["Mg", "4i", 0.2421, 0, 0.0035], ["Mg", "4i", 0.3499, 0, 0.5991], ["In", "4i", 0.1475, 0, 0.3924], ["In", "4i", 0.4453, 0, 0.2119], ["In", "8j", 0.1035, 0.2646, 0.0969], ["In", "8j", 0.1992, 0.2375, 0.7009], ["Sn", "4h", 0, 0.2403, 0.5]], "relaxed_in": "r²SCAN", "starting_structure": "a calculated one from the Alexandria database"}, "ground_state": {"method": "r²SCAN", "program": "our DFT code", "energy_above_hull_meV_per_atom": 88, "magnetic_order": "none"}, "notes_on_the_results": {"notes": ["Within 1.5 eV of the Fermi level the density of states, per eV and atom and averaged over about 0.1 eV, is highest (0.48) at +1.15 eV. Within 1.5 eV of the Fermi level it is lowest (0.39) at −0.15 eV."]}, "run_times": {"this_property": ["Our DFT code, r²SCAN single point with density of states (19 atoms, 5×5×5 k-mesh, 9×9×9 k-mesh for the density of states): 3.5 min on 16 vCPUs (Intel Xeon)."]}}